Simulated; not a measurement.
{"material": "amorphous SiO₂/largely crystalline HfO₂ with an oxide layer of 75% Nd and 25% Sm", "family": "dipole layers between amorphous silica and largely crystalline hafnia", "design": {"dopant": "Sm", "codopant": "Nd", "share": 75}, "added_cations_1e14_per_cm2": {"Nd": 5.44, "Sm": 1.81}, "method": "Learned potentials made this structure. NEP89 quenched the two films, and PET-MAD relaxed them, and then, with every mass set to 25 u, melted the middle of the stack at 5000 K, held it at 3200 K for 4.5 ps, cooled it to 1400 K in 9 ps and then to 100 K, and relaxed it. r²SCAN in our DFT code at 500 eV (PAW, Γ point, dipole correction) then relaxed it for up to 12 steps, towards 0.12 eV/Å. Atoms tagged 0 stayed where the potentials put them, and those tagged 2 moved as one body. The undoped stacks' and crystalline oxides' values were calculated beforehand in our DFT code, with the same PAW files. A threshold shift is the vacuum step of a blank, which is the same stack with a layer of HfO₂, less this stack's. The learned potential is poor for open 4f shells, so it melted La in place of Nd, and only the DFT relaxation tells the two apart. There Nd is trivalent, with its 4f electrons held in the core, so their levels are left out of the gap. The learned potential is poor for open 4f shells, so it melted Y in place of Sm, and only the DFT relaxation tells the two apart. There Sm is trivalent, with its 4f electrons held in the core, so their levels are left out of the gap.", "check_against_measurements": "This method missed its check: for six elements, differences between mean shifts were 0.32 V off, where 0.25 was allowed and predicting no change gives 0.44. That supports a large change's direction, and not its size. The other quantities are unchecked. No measured shift was compared for Nd. No measured shift was compared for Sm.", "limits": "There is no silicon channel, gate metal or fixed charge, and the layer was put at the interface by hand. The potentials have no explicit long-range electrostatics. PET-MAD's energies favour large dipoles more than r²SCAN's do, so it probably exaggerates differences between layers. The slab's free faces can set its gap. The melt's height is fixed by an assumed volume for each oxide, which the added thickness mostly repeats.", "note": "This is one small glass. Its step scatters from glass to glass by 0.6 to 1.2 V, depending on the layer, so only the mean of many is a prediction. A state's shares are as our DFT code divides it among the atoms, and another division would give other shares.", "caution": "Some of these results are doubtful; see the notes after them.", "zero_of_the_shifts": "The blank only adds HfO₂ to HfO₂, which should shift nothing, yet its vacuum step lies 0.26 ± 0.05 V from that of the stack with no layer, for an unknown cause. So the zero of these shifts is unsure by about that much, and those from the blank were mostly more negative than the measured ones.", "threshold_shift_of_all_cells_V": {"mean": -0.48, "standard_error": 0.07, "cells": 128, "mean_from_the_stack_with_no_layer": -0.215}, "r2SCAN": {"vacuum_step_hafnia_less_silica_eV": -1.444, "slab_gap_eV": 4.122, "highest_filled_state_shares": {"O": 0.94, "Si": 0.04, "Hf": 0.0, "Nd": 0.02, "Sm": 0.0}, "lowest_empty_state_shares": {"O": 0.41, "Si": 0.0, "Hf": 0.57, "Nd": 0.02, "Sm": 0.0}, "threshold_shift_V": 0.061, "largest_force_left_eV_per_angstrom": 0.358, "dopants": {"Nd": {"effective_coordination_number": 5.52, "oxygen_bond_angstrom": 2.405, "share_of_its_oxygens_on_Si": 0.57, "share_of_its_oxygens_on_Hf": 0.39}, "Sm": {"effective_coordination_number": 5.76, "oxygen_bond_angstrom": 2.348, "share_of_its_oxygens_on_Si": 0.33, "share_of_its_oxygens_on_Hf": 0.67}}, "Si_O_Si_bridges": 41, "oxygens_on_one_Si": 15, "O_O_bonds": 0}, "structure_from_the_learned_potentials": {"cell_angstrom": [10.5, 10.5, 29.0], "elements": "O O O O O O O O Si O Si O O O Si O Si O O Si O Si O O Si Si Si O O O Si O O O Si O Si O O O Si O O O O O O O O Si Si Si Si O Si O O O O Si O O Si O Si O Si O O O Si Si Hf O O Hf Hf O O O O Hf O O O O O Hf O Hf O O O O Hf O O Hf O Hf O Hf O O O O O O Hf O O O O Hf Hf Hf O Hf O O Hf O O O Hf O Hf O O O Hf Hf O O Hf O Hf O O O Hf O Hf O Nd O Nd O O O O O Nd O O Sm O O Nd Nd Nd O Sm O", "tags": "00101010110110110010100000011110010101010110100010100010111100111010101121212222121221211112112121121212221122221211212211212212212211211112121111111111111111111111", "positions_angstrom": [[5.346, 7.885, 5.417], [6.791, 5.822, 5.818], [6.374, 0.526, 10.194], [0.037, 2.566, 6.633], [5.791, 4.47, 12.2], [3.437, 4.273, 8.052], [7.26, 0.442, 12.679], [1.665, 0.792, 5.665], [3.685, 8.838, 11.361], [7.469, 2.683, 11.292], [1.586, 2.216, 6.427], [8.323, 5.019, 12.232], [0.152, 8.198, 10.944], [2.336, 8.826, 7.164], [7.335, 10.082, 9.268], [1.604, 3.464, 9.769], [7.77, 0.373, 6.266], [4.191, 5.452, 5.794], [7.238, 4.898, 9.844], [1.474, 7.513, 7.64], [6.724, 8.54, 9.307], [8.383, 5.905, 6.087], [7.542, 0.557, 7.862], [5.347, 9.317, 7.614], [9.937, 8.491, 5.877], [5.214, 8.133, 8.728], [2.143, 9.734, 5.802], [0.54, 3.368, 12.086], [4.874, 8.623, 12.412], [4.129, 8.344, 9.85], [9.252, 8.839, 11.387], [5.153, 6.782, 7.813], [8.458, 3.424, 7.953], [5.834, 2.95, 14.586], [2.932, 2.97, 8.867], [2.888, 10.206, 11.415], [5.375, 6.476, 6.216], [9.742, 6.362, 13.928], [8.534, 5.994, 7.712], [2.627, 7.602, 11.711], [9.028, 3.075, 6.455], [5.178, 1.893, 12.235], [9.812, 4.692, 9.79], [8.937, 9.77, 5.967], [1.094, 5.687, 11.324], [9.098, 7.178, 5.341], [3.725, 9.862, 5.362], [1.899, 6.135, 6.86], [8.699, 9.787, 10.172], [8.52, 4.809, 8.823], [8.392, 6.442, 13.038], [2.922, 4.879, 6.621], [5.168, 9.394, 5.985], [10.449, 7.977, 7.332], [5.53, 7.854, 18.952], [0.84, 8.941, 5.098], [7.161, 6.545, 14.093], [7.761, 9.449, 14.815], [2.117, 4.29, 16.311], [5.154, 3.263, 13.186], [6.382, 10.398, 5.552], [2.355, 1.893, 7.814], [1.376, 7.183, 10.772], [3.869, 2.369, 9.974], [6.569, 1.348, 11.555], [8.192, 1.866, 5.758], [8.393, 10.422, 13.698], [2.261, 3.598, 5.83], [1.699, 7.168, 9.194], [8.988, 4.465, 5.603], [0.56, 4.248, 10.732], [7.207, 4.276, 11.347], [4.026, 2.542, 23.476], [6.854, 2.668, 18.172], [2.736, 4.295, 23.846], [0.374, 7.866, 18.516], [1.36, 4.294, 22.377], [0.238, 9.544, 22.08], [8.018, 6.037, 21.886], [8.012, 9.539, 21.885], [4.092, 0.863, 19.856], [4.022, 9.542, 23.477], [9.307, 0.749, 20.007], [5.491, 6.043, 22.079], [5.176, 7.792, 23.898], [7.136, 4.297, 20.241], [2.764, 9.542, 21.894], [8.146, 9.61, 19.446], [2.069, 6.238, 18.057], [3.004, 2.655, 19.763], [6.785, 0.804, 20.191], [7.982, 7.791, 23.838], [9.769, 9.585, 18.234], [4.336, 2.676, 18.089], [1.359, 7.795, 22.378], [6.697, 7.685, 20.186], [2.731, 0.792, 23.848], [5.526, 0.973, 18.361], [2.709, 6.227, 14.584], [4.028, 6.042, 23.474], [0.032, 7.584, 16.572], [6.611, 4.294, 22.372], [9.637, 2.879, 18.583], [10.423, 7.795, 23.902], [5.178, 4.293, 23.899], [2.734, 7.795, 23.85], [1.678, 4.371, 20.111], [4.262, 4.394, 19.889], [9.271, 9.542, 23.469], [2.768, 6.046, 21.893], [0.24, 2.544, 22.08], [5.487, 9.544, 22.082], [1.685, 2.47, 18.272], [9.272, 2.543, 23.47], [5.635, 4.391, 18.325], [3.08, 9.59, 19.803], [5.174, 0.794, 23.901], [8.092, 2.42, 19.814], [7.981, 0.795, 23.834], [10.421, 0.793, 23.898], [3.424, 6.1, 16.446], [10.488, 1.166, 16.689], [7.984, 4.296, 23.847], [7.374, 5.43, 17.98], [6.604, 0.794, 22.369], [8.014, 2.551, 21.886], [8.22, 6.103, 19.696], [0.243, 6.045, 22.085], [10.425, 4.292, 23.9], [1.778, 9.61, 18.255], [1.357, 0.794, 22.376], [9.272, 6.041, 23.472], [3.587, 3.612, 13.42], [9.976, 5.794, 18.687], [6.606, 7.794, 22.368], [1.643, 7.76, 20.226], [3.085, 6.108, 19.854], [4.194, 7.852, 20.152], [6.88, 8.022, 17.852], [2.766, 2.54, 21.895], [0.69, 4.272, 17.858], [5.488, 2.544, 22.081], [0.358, 0.822, 18.664], [4.951, 0.694, 16.437], [8.623, 6.528, 16.172], [4.663, 7.596, 15.712], [1.002, 4.764, 14.164], [4.799, 4.669, 16.483], [1.635, 0.804, 20.286], [9.564, 9.715, 12.747], [4.883, 9.35, 18.469], [8.294, 7.626, 11.9], [0.823, 10.358, 15.154], [4.777, 6.437, 18.373], [7.336, 0.116, 17.766], [3.82, 2.561, 15.794], [9.259, 1.087, 14.413], [9.237, 7.866, 19.847], [4.804, 6.71, 13.518], [2.616, 1.867, 11.854], [8.55, 2.296, 16.277], [2.263, 1.327, 14.593], [6.057, 9.286, 16.193], [9.915, 4.315, 16.198]]}, "structure_after_r2SCAN": {"cell_angstrom": [10.5, 10.5, 29.0], "elements": "O O O O O O O O Si O Si O O O Si O Si O O Si O Si O O Si Si Si O O O Si O O O Si O Si O O O Si O O O O O O O O Si Si Si Si O Si O O O O Si O O Si O Si O Si O O O Si Si Hf O O Hf Hf O O O O Hf O O O O O Hf O Hf O O O O Hf O O Hf O Hf O Hf O O O O O O Hf O O O O Hf Hf Hf O Hf O O Hf O O O Hf O Hf O O O Hf Hf O O Hf O Hf O O O Hf O Hf O Nd O Nd O O O O O Nd O O Sm O O Nd Nd Nd O Sm O", "tags": "00101010110110110010100000011110010101010110100010100010111100111010101121212222121221211112112121121212221122221211212211212212212211211112121111111111111111111111", "positions_angstrom": [[5.346, 7.885, 5.417], [6.791, 5.822, 5.818], [6.266, 0.578, 10.112], [0.037, 2.566, 6.633], [5.736, 4.531, 12.061], [3.437, 4.273, 8.052], [7.016, 0.295, 12.577], [1.665, 0.792, 5.665], [3.619, 9.012, 11.257], [7.427, 2.659, 11.32], [1.586, 2.216, 6.427], [8.296, 5.04, 12.179], [0.101, 8.26, 10.864], [2.336, 8.826, 7.164], [7.272, 10.12, 9.24], [1.589, 3.511, 9.734], [7.77, 0.373, 6.266], [4.191, 5.452, 5.794], [7.218, 4.869, 9.803], [1.474, 7.513, 7.64], [6.706, 8.56, 9.317], [8.383, 5.905, 6.087], [7.542, 0.557, 7.862], [5.347, 9.317, 7.614], [9.937, 8.491, 5.877], [5.214, 8.133, 8.728], [2.143, 9.734, 5.802], [0.545, 3.463, 12.071], [4.789, 8.833, 12.335], [4.1, 8.392, 9.801], [9.177, 8.878, 11.254], [5.153, 6.782, 7.813], [8.458, 3.424, 7.953], [6.292, 3.182, 14.384], [2.932, 2.97, 8.867], [2.786, 10.35, 11.237], [5.375, 6.476, 6.216], [9.53, 6.763, 13.663], [8.534, 5.994, 7.712], [2.591, 7.742, 11.632], [9.028, 3.075, 6.455], [5.132, 1.95, 12.276], [9.804, 4.734, 9.79], [8.937, 9.77, 5.967], [1.058, 5.767, 11.307], [9.098, 7.178, 5.341], [3.725, 9.862, 5.362], [1.899, 6.135, 6.86], [8.665, 9.895, 10.095], [8.52, 4.809, 8.823], [8.196, 6.565, 12.785], [2.922, 4.879, 6.621], [5.168, 9.394, 5.985], [10.449, 7.977, 7.332], [5.261, 8.405, 18.458], [0.84, 8.941, 5.098], [6.937, 6.653, 13.79], [7.649, 9.281, 14.633], [1.704, 4.823, 15.924], [5.275, 3.351, 13.178], [6.382, 10.398, 5.552], [2.355, 1.893, 7.814], [1.341, 7.264, 10.736], [3.862, 2.429, 10.002], [6.451, 1.352, 11.502], [8.192, 1.866, 5.758], [8.201, 10.347, 13.558], [2.261, 3.598, 5.83], [1.696, 7.159, 9.18], [8.988, 4.465, 5.603], [0.575, 4.302, 10.691], [7.176, 4.259, 11.302], [3.775, 3.151, 22.982], [6.664, 3.236, 17.654], [2.486, 4.904, 23.352], [0.133, 8.459, 18.036], [1.11, 4.902, 21.882], [-0.013, 10.153, 21.585], [7.767, 6.646, 21.391], [7.762, 10.148, 21.391], [3.853, 1.403, 19.385], [3.772, 10.151, 22.982], [9.029, 1.343, 19.504], [5.24, 6.652, 21.584], [4.926, 8.401, 23.403], [6.857, 4.9, 19.744], [2.514, 10.151, 21.399], [7.917, 10.24, 18.885], [1.786, 6.844, 17.599], [2.797, 3.228, 19.313], [6.538, 1.391, 19.683], [7.732, 8.4, 23.343], [9.566, 10.231, 17.695], [4.163, 3.219, 17.722], [1.109, 8.404, 21.884], [6.426, 8.26, 19.692], [2.481, 1.401, 23.354], [5.297, 1.515, 17.874], [2.488, 6.426, 14.089], [3.777, 6.651, 22.98], [-0.121, 8.297, 16.061], [6.361, 4.902, 21.877], [9.477, 3.494, 18.293], [10.172, 8.404, 23.407], [4.928, 4.901, 23.404], [2.484, 8.404, 23.355], [1.411, 4.96, 19.629], [4.001, 4.987, 19.407], [9.02, 10.151, 22.975], [2.517, 6.655, 21.398], [-0.01, 3.153, 21.586], [5.236, 10.153, 21.587], [1.548, 3.039, 17.773], [9.022, 3.152, 22.975], [5.379, 4.953, 17.815], [2.817, 10.166, 19.293], [4.923, 1.402, 23.406], [7.83, 3.032, 19.335], [7.73, 1.404, 23.34], [10.17, 1.402, 23.404], [3.077, 6.539, 15.971], [10.307, 1.904, 16.266], [7.733, 4.904, 23.352], [7.108, 6.005, 17.485], [6.353, 1.403, 21.874], [7.764, 3.16, 21.392], [7.915, 6.726, 19.194], [-0.007, 6.654, 21.591], [10.175, 4.9, 23.406], [1.551, 10.241, 17.694], [1.107, 1.402, 21.882], [9.022, 6.65, 22.978], [3.721, 3.671, 13.504], [9.679, 6.448, 18.151], [6.356, 8.403, 21.874], [1.383, 8.403, 19.728], [2.834, 6.683, 19.361], [3.935, 8.431, 19.663], [6.594, 8.555, 17.351], [2.515, 3.149, 21.4], [0.332, 4.834, 17.45], [5.238, 3.153, 21.586], [0.104, 1.488, 18.208], [4.618, 1.215, 16.017], [8.364, 7.131, 15.758], [4.326, 7.956, 15.225], [0.616, 5.131, 13.851], [4.456, 5.117, 16.008], [1.394, 1.4, 19.802], [9.42, 9.708, 12.652], [4.623, 9.894, 17.96], [8.145, 7.656, 11.572], [0.415, 10.575, 15.16], [4.519, 6.977, 17.901], [7.094, 0.684, 17.21], [3.115, 2.885, 15.602], [8.882, 1.08, 14.318], [8.952, 8.492, 19.291], [4.614, 6.798, 13.196], [2.603, 1.955, 11.944], [8.175, 2.781, 15.769], [2.005, 1.414, 14.232], [5.637, 9.739, 15.618], [9.542, 4.826, 15.811]]}, "notes_on_the_results": {"known_limit": "Where our DFT code holds a lanthanide's 4f shell in the core, it uses pslibrary's PAW files with an added f projector. That projector was set by agreement with VASP, so a repeat in VASP isn't wholly independent. "}, "run_times": ["melt and quench of 2 cells with the learned potential PET-MAD, 64 runs (164 atoms): 2,916 to 4,838 s each on 4 vCPUs (AMD EPYC, Intel Xeon).", "r²SCAN relaxation in our DFT code, 128 runs (164 atoms): 154 to 1,115 s each on 16 vCPUs (AMD EPYC, Intel Xeon).", "HSE06 single point in our DFT code, 4 runs (164 atoms): 474 to 1,267 s each on 16 vCPUs (AMD EPYC, Intel Xeon)."]}